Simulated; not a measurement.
{"formula": "AlPO4", "space_group": "P-1", "property": "Bader charges", "method": {"name": "r²SCAN, with Bader's analysis of the density", "program": "our DFT code", "known_error": "In our tests on over 100 crystals, our DFT code's and VASP's mean charges of an element differed by 0.01 e in the median, and by about 0.3 e at most, in perchlorates, where our DFT code's match a calculation with all the electrons."}, "notes": ["A Bader charge is not an oxidation state: in a salt it's usually smaller, and in an alloy it also counts how the atoms share the space.", "Our own script averages the atoms' charges, and gives any maximum of the density on a bond between two like atoms of a non-metal or metalloid to those atoms.", "The remaining notes are on the crystal's structure and ground state.", "The gap in r²SCAN is typically 20 to 30% too narrow, by our tests."], "caution": "The crystal's structure or ground state is in some doubt; see the notes after the results.", "values": {"mean_charges_e": {"Al": 2.6, "P": 3.95, "O": -1.64}, "mean_basin_volumes_Å3": {"Al": 3.5, "P": 2.7, "O": 18.6}}, "structure": {"cell": {"a": 5.17, "b": 12.662, "c": 12.691, "alpha": 117.52, "beta": 91.52, "gamma": 92.26}, "sites": [["Al", "2i", 0.2061, 0.378, 0.3579], ["Al", "2i", 0.2078, 0.4206, 0.8426], ["Al", "2i", 0.2171, 0.8674, 0.0143], ["P", "2i", 0.2692, 0.478, 0.6324], ["P", "2i", 0.296, 0.662, 0.0778], ["P", "2i", 0.2958, 0.1447, 0.1295], ["O", "2i", 0.0886, 0.5814, 0.6782], ["O", "2i", 0.1028, 0.6324, 0.1506], ["O", "2i", 0.0983, 0.1611, 0.0469], ["O", "2i", 0.2012, 0.3933, 0.5013], ["O", "2i", 0.2395, 0.4074, 0.7016], ["O", "2i", 0.2527, 0.2309, 0.2588], ["O", "2i", 0.2574, 0.5711, 0.9459], ["O", "2i", 0.2573, 0.7862, 0.0916], ["O", "2i", 0.2675, 0.018, 0.1146], ["O", "2i", 0.4325, 0.83, 0.9009], ["O", "2i", 0.43, 0.3397, 0.8758], ["O", "2i", 0.4507, 0.4724, 0.3512]], "relaxed_in": "r²SCAN", "starting_structure": "a calculated one from the Materials Project"}, "ground_state": {"method": "r²SCAN", "program": "our DFT code", "energy_above_hull_meV_per_atom": 18, "magnetic_order": "none"}, "notes_on_the_results": {"notes": ["The basins leave out 34% of the cell, where the density is under 0.001 electrons per bohr³.", "The remaining notes are on the crystal's structure and ground state.", "The crystal lies 18 meV per atom above another structure of this formula, a measured one (COD 9010367) in space group P3_121."]}, "run_times": {"this_property": ["Our DFT code, r²SCAN single point with Bader charges (36 atoms, 63 k-points): 31 s on 16 vCPUs (AMD EPYC)."]}}